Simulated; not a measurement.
{"formula": "Pd3Au2Sn", "space_group": "Cmmm", "property": "relaxed structure and formation energy", "method": {"name": "r²SCAN", "program": "dft", "known_error": "On alloys and other crystals with few anions or none in our tests, it missed measured formation enthalpies by 0.05 eV per atom and volumes by 1.5% on average. Its competing phases and elements may have used any of our builds. Put on one zero, their energies agreed within 0.13 meV per atom in nine of ten, but about one magnetic run in fifty ended in another state."}, "notes": ["A learned potential took the relaxation's first steps, and DFT finished it. No distortion of lower symmetry was looked for, except any that an order of spins or orbitals brings, so the crystal may be unstable against one.", "The values with spin–orbit coupling rest on a further run, with no atom moved. All the others leave it out.", "The hull is built from a list of measured and predicted phases of these elements, in the same method. Most of those were relaxed by a learned potential and then loosely by DFT, which in a few left the potential's cell as it was.", "In our tests the cohesive energies of 22 transition metals missed by 0.4 eV per atom on average, and a compound carries its elements' errors in proportion.", "The states at the Fermi level are averaged over about 0.1 eV.", "A label such as Pd1 counts that element's sites, in the structure's order.", "The formation energy is relative to fcc Pd (ferromagnetic in r²SCAN, unlike the real metal; the moments lower that metal by about 10 meV per Pd atom), fcc Au and grey Sn.", "Our list of phases has no other structure of this formula, so none was compared.", "r²SCAN puts grey tin, the reference for Sn, about 0.1 eV per atom too far below white tin, the metal (against the real difference in Mehl et al., arXiv:2010.07168). So a metal's formation energy can be about 0.1 eV too high for each Sn atom, as our fit to measured intermetallics also finds, with a wide scatter. That changes its energy above the hull only where elemental Sn is a competing phase."], "values": {"formation_energy_eV_per_atom": -0.301, "energy_above_hull_meV_per_atom": 32, "cohesive_energy_eV_per_atom": 4.04, "band_gap_eV": 0.0, "states_at_fermi_level_per_eV_per_atom": 0.32, "unenhanced_sommerfeld_coefficient_mJ_per_K2_per_mol_of_atoms": 0.74, "density_g_per_cm3": 13.8, "volume_Å3_per_atom": 16.68, "magnetic_order": "none", "formation_energy_with_spin_orbit_eV_per_atom": -0.297, "band_gap_with_spin_orbit_eV": 0.0, "states_at_fermi_level_with_spin_orbit_per_eV_per_atom": 0.33, "dimensions_of_bonding": 3, "is_polar": false, "nearest_neighbours_Å": {"Pd–Sn": 2.7, "Pd–Au": 2.77}, "neighbours": {"Pd1": "2 Sn at 2.70 Å, 6 Au (2 at 2.77, 2 at 2.79 and 2 at 2.80 Å) and 2 Pd at 2.97 and 3.00 Å", "Pd2": "3 Sn (2 at 2.77 and 1 at 2.78 Å), 5 Au at 2.79 to 2.91 Å and 4 Pd (1 at 2.86, 1 at 3.12 and 2 at 3.22 Å)", "Au1": "8 Pd (4 at 2.80 and 4 at 2.91 Å) and 6 Au (2 at 2.99 and 4 at 3.32 Å)", "Au2": "8 Pd (4 at 2.79 and 4 at 2.84 Å), 2 Au at 2.99 Å and 4 Sn at 3.27 Å", "Au3": "8 Pd (2 at 2.77, 2 at 2.79 and 4 at 2.83 Å), 2 Sn at 2.99 Å and 4 Au (2 at 3.32 and 2 at 3.39 Å)", "Sn": "8 Pd (2 at 2.70, 4 at 2.77 and 2 at 2.78 Å) and 4 Au (2 at 2.99 and 2 at 3.27 Å)"}, "shortest_distances_of_other_pairs_Å": {"Sn–Sn": 3.5}, "lowest_mixture_of_other_formulas": [{"formula": "Pd3Sn", "space_group": "Pm-3m", "share_of_atoms": 0.667, "formation_energy_eV_per_atom": -0.5, "structure_is_from": "the Materials Project"}, {"formula": "Au", "share_of_atoms": 0.333}], "energy_above_that_mixture_meV_per_atom": 32}, "structure": {"cell": {"a": 4.72, "b": 14.2, "c": 5.972}, "sites": [["Pd", "4k", 0, 0, 0.2516], ["Pd", "8n", 0, 0.3272, 0.2609], ["Au", "2b", 0.5, 0, 0], ["Au", "2c", 0.5, 0, 0.5], ["Au", "4i", 0, 0.1643, 0], ["Sn", "4j", 0, 0.1592, 0.5]], "relaxed_in": "r²SCAN", "before_relaxation": {"source": "a calculated one from the Alexandria database", "space_group": "Cmmm", "cell": {"a": 4.748, "b": 14.266, "c": 6.075}, "sites": [["Pd", "4k", 0, 0, 0.2511], ["Pd", "8n", 0, 0.3273, 0.2614], ["Au", "2b", 0.5, 0, 0], ["Au", "2c", 0.5, 0, 0.5], ["Au", "4i", 0, 0.1647, 0], ["Sn", "4j", 0, 0.1589, 0.5]]}}, "notes_on_the_results": {"notes": ["The relaxed crystal is itself among the listed phases, one from Alexandria.", "No lower state came from starting with parallel spins."]}, "run_times": {"relaxation_and_ground_state": ["The learned potential PET-MAD, first guess at the structure, which DFT may not use (12 atoms): 10 s on 4 vCPUs (Intel Xeon).", "r²SCAN single point, 4 runs (12 atoms): from 20 s (48 k-points, spin-polarised) to 36 s (162 k-points, light settings) on 4 vCPUs (Intel Xeon), summing to 2.1 min.", "r²SCAN single point (12 atoms, 480 k-points): 13 s on 16 vCPUs (AMD EPYC).", "r²SCAN relaxation, 2 runs (12 atoms): 10 s (200 k-points, 6 steps) and 25 s (480 k-points, 5 steps) on 16 vCPUs.", "r²SCAN single point with band energies (12 atoms, 216 k-points, bands at 214 k-points): 16 s on 16 vCPUs (AMD EPYC).", "r²SCAN single point with density of states (12 atoms, 96 k-points, 768-point k-mesh for the density of states): 20 s on 16 vCPUs (Intel Xeon).", "r²SCAN+SOC single point with density of states (12 atoms, 96 k-points, 768-point k-mesh for the density of states): 48 s on 16 vCPUs (AMD EPYC).", "Together these used 44 vCPU-minutes."]}}